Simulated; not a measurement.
{"material": "NiSn", "family": "alloyed compounds of solder joints and wire bonds", "design": {"compound": "NiSn", "pad_additive": "none", "pad_percent": 40, "solder_additive": "none", "solder_percent": 30}, "formula": "NiSn", "started_from": "a structure of the plain compound from a list of calculated crystals, which a learned potential may have relaxed", "space_group_of_that_start": "P6_3/mmc", "method": "r²SCAN, at 0 K, with the cell and atoms relaxed and without spin–orbit coupling", "check_against_measurements": {"summary": "For plain compounds the change of volume passed its check against diffraction, where differences between two missed by 1.6 percentage points (root mean square, 106 crystals), or 2.1 for those of Fe and Co (19). So did an additive's effect on it in alloys without Fe or Co, missing by 0.8 in 10 series. The heat was compared with calorimetry on 52 crystals, and on 11 additions, whose effects it missed by 3.7 kJ for each mole of atoms, against a bar of 2.5, and the energy above rivals is unchecked.", "properties": {"change of volume": {"bar": "missed, with an error in an additive's effect of 1.01 percentage points in alloys with Fe or Co, the only ones that missed, against a bar of 1 and 1.7 for predicting no change", "least_change_taken_as_resolved": "2.2 percentage points"}, "heat of reaction": {"bar": "missed, with an error in a change of 11 kJ for each mole of atoms, against a bar of 8 and 27 for predicting no change", "least_change_taken_as_resolved": "11.1 kJ/mol of atoms"}}}, "warnings": "The compound is in the lowest of the ordered structures that were tried, which isn't always the one that is known, and it may form only when hot or under pressure. Most measured compounds of Cu, Ni, Fe and Co give out more heat than is calculated, so a positive heat needn't mean that one doesn't form. The rivals are the elements and a list of binary compounds, calculated in the same way, with no solid solutions or ternary compounds. Phonons aren't tested.", "volume_change_on_forming_from_the_solid_elements_percent": -10.73, "heat_of_formation_kJ_per_mole_of_atoms": -26.32, "energy_above_its_rivals_kJ_per_mole_of_atoms": -1.84, "rivals_lowest_mixture_by_shares_of_the_atoms": {"Ni3Sn2": 0.417, "Ni3Sn4": 0.583}, "largest_move_of_an_atom_on_relaxing_angstrom": 0.0, "largest_strain_of_the_cells_shape_percent": 0.5, "passes_the_test_of_stability": true, "test_of_stability": "On relaxing, no atom moves by over 0.6 Å and the cell's shape strains by at most 12%. The crystal also lies at most 5 kJ for each mole of atoms above its rivals, or, if the compound without additives already lies above its own rivals, at most 5 kJ more than that.", "volume_cubic_angstrom_per_atom": 16.997, "density_g_per_cm3": 8.666, "structure_before_relaxing": {"cell_angstrom": [[3.9916, 0.0, 0.0], [-1.9958, 3.4568, 0.0], [0.0, 0.0, 5.0576]], "symbols": ["Ni", "Ni", "Sn", "Sn"], "fractional_positions": [[0.0, 0.0, 0.0], [0.0, 0.0, 0.5], [0.33333, 0.66667, 0.25], [0.66667, 0.33333, 0.75]]}, "structure_after_relaxing": {"cell_angstrom": [[3.9467, 0.0, 0.0], [-1.9733, 3.4179, 0.0], [0.0, 0.0, 5.0402]], "symbols": ["Ni", "Ni", "Sn", "Sn"], "fractional_positions": [[0.0, 0.0, 0.0], [0.0, 0.0, 0.5], [0.33333, 0.66667, 0.25], [0.66667, 0.33333, 0.75]]}, "unused_percentage": "Where the design's additive is \"none\", nothing is added, and the percentage beside it has no effect.", "run_times": ["r²SCAN relaxation of the cell, 2 runs (4 atoms): 65 to 130 s each on 4 vCPUs (Intel Xeon).", "r²SCAN bands in the DFT code (4 atoms): 7 s on 16 vCPUs (AMD EPYC)."]}